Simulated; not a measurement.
{"formula": "GdTa3O9", "space_group": "P2_1/m", "property": "effective masses", "method": {"name": "r²SCAN without spin–orbit coupling or phonons, as the bare bands' conductivity masses, averaged over each edge's carriers at 300 K", "program": "The DFT code and BoltzTraP2 26.3.1", "known_error": "We have no test on magnets or on bands as narrow as its holes', whose masses depend strongly on the functional, and whose real carriers often hop as small polarons."}, "notes": ["A carrier's mass is the harmonic mean over directions.", "The distance to the next band is the least at one k-point, among the states within 0.1 eV of the edge.", "Spin–orbit coupling on its heavy atoms can change the masses markedly.", "The moments are held in their order, which a real crystal may have lost at 300 K. Another order, even of nearly the same energy, can halve or double a heavy mass.", "Coordinates of k are in the reciprocal axes of the conventional cell.", "The remaining notes are on the crystal's structure and ground state.", "In a wide-gap oxide of Ti, V, Nb, Ta, Mo or W, the gap in r²SCAN is typically 0 to 15% below the measured edge of absorption, by our tests.", "r²SCAN can choose the wrong magnetic order, or give one to a crystal that really has none."], "caution": "Some of these results are doubtful; see the notes after them.", "structure": {"cell": {"a": 5.313, "b": 7.485, "c": 8.223, "beta": 92.44}, "sites": [["Gd", "2e", 0.0338, 0.25, 0.4349], ["Ta", "2a", 0, 0, 0], ["Ta", "4f", 0.4729, 0.0074, 0.6984], ["O", "2e", 0.0947, 0.25, 0.9807], ["O", "2e", 0.3422, 0.25, 0.657], ["O", "2e", 0.4295, 0.25, 0.3122], ["O", "4f", 0.1506, 0.5613, 0.7855], ["O", "4f", 0.2616, 0.5409, 0.467], ["O", "4f", 0.3226, 0.5536, 0.1204]], "relaxed_in": "r²SCAN", "starting_structure": "a calculated one from the Materials Project"}, "values": {"electron_mass_mₑ": 1.1, "electron_masses_by_direction_mₑ": {"along b": 0.67, "at 22° from c": 1.1, "at 22° from the normal to the bc plane": 2.9}, "electron_density_of_states_mass_mₑ": 1.3, "effective_density_of_conduction_states_at_300_K_per_cm3": 3.5e+19, "conduction_bottom_at": "zone-boundary point k = (0, 0, 0.5)", "distance_to_the_next_conduction_band_of_its_spin_eV": 0.14, "hole_mass_mₑ": 3.3, "hole_masses_by_direction_mₑ": {"along b": 1.8, "at 19° from the normal to the ab plane": 3.6, "at 19° from a": 12}, "hole_density_of_states_mass_mₑ": 10, "effective_density_of_valence_states_at_300_K_per_cm3": 8e+20, "valence_top_at": "near k = (0.17, 0.38, −0.15)", "distance_to_the_next_valence_band_of_its_spin_eV": 0.0}, "ground_state": {"method": "r²SCAN", "program": "dft", "energy_above_hull_meV_per_atom": 0, "magnetic_order": "antiferromagnetic", "kind_of_order_is_decided_in_this_method": false}, "notes_on_the_results": {"notes": ["HSE06 puts the valence top at Γ, so the holes' masses may differ from these.", "The remaining notes are on the crystal's structure and ground state.", "Learned potentials relaxed some other structures of this formula and put them higher, and DFT didn't calculate them, so one may still be lower.", "The magnetic order is undecided, since the lowest states are too close to rank with confidence."]}, "run_times": {"this_property": ["r²SCAN single point with band energies, 7 runs (26 atoms, 126 k-points, spin-polarised): from 37 s (bands at 1 k-point) to 2.6 min (bands at 320 k-points) on 16 vCPUs (AMD EPYC), summing to 12 min.", "BoltzTraP2, band interpolation and Boltzmann transport (26 atoms, 22 bands, 746 irreducible k-points): 44 s on 4 vCPUs (AMD EPYC).", "Together these used 3.2 vCPU-hours."]}}